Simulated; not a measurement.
{"material": "amorphous Ge₅₀As₁₇Se₂₄S₉", "nominal_atomic_percent": {"As": 17.0, "Ge": 50.0, "S": 9.0, "Se": 24.0}, "how_its_cells_were_made": "A learned potential (a NEP) cooled 6 melts of about 100 atoms (starting temperature 1200 K) at 0.7 K/ps, under 0.3 GPa, and another, PET-MAD, annealed them. VASP, in r²SCAN+rVV10 without spin, then relaxed each glass's atoms and volume at 0 K. The melts were cooled under a load, which was chosen to bring six trial glasses near their measured densities. So fast a quench leaves more disorder than a real glass has, and the composition may really crystallise or unmix.", "cell": "Number 4 of 6. One cell's values scatter about the glass's.", "atoms_in_the_cell": {"As": 18, "Ge": 52, "S": 9, "Se": 25}, "structure": {"method": "A learned potential's quench, last relaxed in r²SCAN+rVV10 by our DFT code.", "cubic_cell_side_angstrom": 13.811, "positions_angstrom": {"As": [[8.51, 12.36, 1.07], [7.4, 3.4, 5.53], [9.05, 13.15, 12.59], [0.23, 5.47, 2.32], [13.23, 3.63, 3.73], [8.2, 2.54, 7.75], [0.82, 4.02, 5.71], [4.64, 7.92, 10.72], [5.26, 6.73, 2.75], [7.74, 10.28, 11.68], [4.34, 10.13, 11.69], [9.98, 7.53, 13.51], [10.61, 9.39, 2.78], [1.8, 11.3, 9.28], [13.8, 10.72, 5.44], [10.01, 9.41, 11.85], [11.79, 0.92, 6.02], [12.74, 4.63, 0.44]], "Ge": [[0.7, 1.26, 8.92], [7.02, 8.02, 11.06], [0.88, 11.37, 12.96], [6.87, 5.77, 6.26], [7.64, 6.7, 13.07], [7.71, 6.73, 2.73], [3.14, 1.27, 8.71], [5.33, 7.42, 0.39], [12.98, 12.6, 11.75], [7.71, 9.52, 5.41], [11.72, 5.98, 8.81], [0.01, 2.39, 0.47], [10.46, 3.91, 1.25], [4.67, 4.46, 2.11], [12.74, 1.14, 12.4], [4.07, 8.26, 4.67], [10.34, 8.03, 9.67], [2.38, 4.95, 1.14], [4.57, 0.94, 1.23], [6.9, 3.48, 1.52], [10.44, 1.24, 13.3], [4.21, 6.02, 12.35], [0.45, 11.17, 1.6], [5.61, 1.49, 11.16], [10.97, 11.56, 12.7], [11.74, 12.88, 7.68], [1.4, 9.93, 7.29], [7.45, 4.18, 12.96], [13.51, 2.76, 10.62], [4.78, 9.92, 0.36], [7.15, 12.65, 3.34], [13.63, 12.78, 9.35], [8.7, 4.45, 2.99], [2.62, 1.01, 3.6], [0.18, 8.52, 4.29], [8.06, 8.07, 8.84], [10.58, 2.68, 7.24], [1.92, 9.8, 11.29], [0.64, 4.83, 11.88], [9.84, 10.56, 4.81], [1.38, 7.54, 10.13], [11.61, 10.65, 6.58], [0.18, 1.82, 6.61], [5.13, 2.53, 5.85], [3.9, 12.2, 1.2], [4.62, 13.22, 7.98], [8.11, 13.74, 7.62], [7.26, 10.34, 0.27], [10.77, 11.35, 1.36], [12.75, 5.49, 6.51], [4.51, 10.64, 8.32], [8.67, 8.65, 1.48]], "S": [[10.73, 4.49, 5.95], [2.35, 6.76, 13.63], [3.42, 1.57, 10.9], [0.39, 1.77, 2.7], [1.72, 0.46, 5.68], [10.44, 1.64, 1.68], [8.26, 7.26, 5.05], [2.22, 11.93, 2.75], [1.93, 7.19, 4.66]], "Se": [[12.51, 12.63, 2.37], [5.33, 0.14, 5.77], [1.54, 7.6, 7.77], [6.54, 3.65, 10.82], [6.2, 10.31, 3.82], [6.24, 0.62, 13.21], [0.16, 8.84, 1.9], [6.43, 13.59, 9.63], [4.03, 3.3, 7.8], [6.59, 1.36, 2.62], [3.63, 3.49, 4.14], [2.45, 5.34, 10.23], [2.68, 12.87, 12.99], [12.12, 7.11, 4.78], [3.41, 10.48, 6.1], [9.29, 12.85, 4.57], [12.97, 6.85, 10.86], [4.73, 6.67, 6.54], [2.17, 3.03, 13.46], [7.82, 5.72, 8.4], [7.07, 10.11, 7.66], [11.42, 3.52, 9.47], [10.04, 13.43, 9.25], [12.02, 9.39, 8.58], [9.82, 3.56, 12.61]]}}, "density": {"method": "The volume that VASP's r²SCAN+rVV10 gave after the learned potential's quench.", "known_error": "It was about 4% under the measured density in 32 chalcogenide glasses and films.", "g_per_cm3": 4.66}, "thermal_conductivity": {"method": "Calculated by the harmonic theory of Allen and Feldman, in r²SCAN+rVV10 without spin, by our plane-wave PAW DFT code. That relaxed the cell's atoms again at its volume, to 0.003 eV/Å, and found its force constants by perturbation theory, at 300 eV and Γ. They were interpolated to 4×4×4 wavevectors, with the long-ranged forces of the Born charges. A mode's diffusivity sums its couplings to the others by the heat flux, and we gave that sum's delta function a Gaussian's standard deviation of 0.48 meV, which is four spacings of the lower half of the modes. The modes have Bose–Einstein statistics, and the structure is frozen at every temperature. Anharmonicity, the long free paths of sound waves, any electrons' heat and a film's interfaces are left out.", "known_error": "It usually reads low, and it failed its check on changes. For about 35 chalcogenide glasses and films at room temperature, it gave a median of about 0.75 of the measured value, and 0.6 to 1.15 for eight in ten. Most bulk selenides read about 0.7, as did Ge₂Sb₂Te₅, the best-measured film, while one laboratory's films and two Te-rich glasses mostly read high. It followed the changes among bulk Ge–Ga–Se glasses, but among like tellurides it did worse than assuming none. Other temperatures are unchecked, and many such glasses soften or crystallise below 600 K.", "at_300_k_w_per_m_k": 0.245, "along_x_y_and_z_at_300_k_w_per_m_k": [0.264, 0.234, 0.237], "by_temperature_w_per_m_k": {"100 K": 0.212, "150 K": 0.23, "200 K": 0.238, "250 K": 0.242, "300 K": 0.245, "400 K": 0.247, "500 K": 0.248, "600 K": 0.249}}, "dielectric_response": {"method": "Perturbation theory in r²SCAN+rVV10 by our DFT code, on one shifted k-point, with the ions' part from the harmonic modes at Γ. One soft mode can dominate that part in a cell.", "known_error": "These weren't checked against measurements, and defect levels in a quenched cell's gap can inflate them. In 99 chalcogenide cells the electronic constant was a median 6% above that of a method in VASP, and the static one 9%. In this cell, the program warned that the k-points may be too few for this response.", "electronic_dielectric_constant": 15.4, "static_dielectric_constant": 24.8, "mean_born_charges_e": {"As": -0.61, "Ge": 1.59, "S": -2.37, "Se": -2.02}}, "run_times": ["r²SCAN+rVV10 relaxation, perturbation theory with a field and Allen–Feldman sums in our DFT code (104 atoms): 946 s on 16 vCPUs (AMD EPYC)."]}